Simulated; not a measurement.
{"formula": "Y3Ru3Al", "space_group": "Cmcm", "property": "optical response and colour of a metal", "method": {"name": "r²SCAN", "program": "dft", "known_error": "In our tests on 21 metals, its reflectance near 633 nm missed the measured one by 4 percentage points in the median, but by 19 to 28 in copper, TiN and AuAl₂, and in an earlier test by 38 in VN."}, "notes": ["The spectrum is that of independent particles, without local fields or spin–orbit coupling. The free electrons' damping isn't calculated, but taken as 0.1 eV. The transitions between bands are smeared by 0.1 eV, and their lifetimes, which would smooth peaks and dips, are left out.", "A reflectance is a flat surface's at normal incidence, and the colour is that of its mirror reflection in daylight. They and ε are means over polarisations. The film is free-standing and has that mean ε, and the sunlight is AM1.5G. The sphere is far smaller than the wavelength, and a value for a range is a mean over photon energy.", "The lowest plasmon is taken as the first energy at which ε₁ rises through zero with an ε₂ under 2, or under 5 if that zero is sharp. The strongest peak of energy loss can lie far higher. Over 8 eV ε₁ often grazes zero, so the plasmon can be many eV wide, and another zero could have counted. Its energy hasn't been tested against measurement."], "values": {"unscreened_plasma_energy_of_free_electrons_eV": 2.6, "least_unscreened_plasma_energy_over_polarisations_eV": 2.5, "polarisation_of_plasmon_and_onset": "along a", "lowest_plasmon_eV": 12.99, "interband_onset_eV": null, "reflectance_percent": {"450 nm": 54, "550 nm": 55, "633 nm": 58, "650 nm": 58}, "permittivity_at_633_nm": {"ε1": -1.6, "ε2": 23}, "interband_ε2": {"0.5 eV": 48, "0.75 eV": 40, "1 eV": 43, "1.25 eV": 40, "1.5 eV": 32, "2 eV": 22, "3 eV": 16, "5 eV": 6.6}, "plasmonic_quality_−ε1/ε2_at_633_nm": 0.07, "colour_CIELAB": {"L*": 79, "a*": 2, "b*": 1, "C*": 2}, "sunlight_absorbed_by_an_opaque_piece_percent": 41, "daylight_through_a_10_nm_film_percent": 22, "width_of_hyperbolic_range_eV": 0.0, "absorption_of_a_small_sphere_in_water_um2_per_um3": {"400 to 700 nm": 14, "700 to 1350 nm": 4.1}, "mean_interband_ε2_from_800_to_2500_nm": 40}, "structure": {"cell": {"a": 4.173, "b": 10.381, "c": 13.365}, "sites": [["Y", "4c", 0, 0.0096, 0.25], ["Y", "8f", 0, 0.2976, 0.1052], ["Ru", "4c", 0, 0.7132, 0.25], ["Ru", "8f", 0, 0.4148, 0.5939], ["Al", "4a", 0, 0, 0]], "relaxed_in": "r²SCAN", "starting_structure": "a calculated one from the Alexandria database"}, "ground_state": {"method": "r²SCAN", "program": "dft", "energy_above_hull_meV_per_atom": 3, "magnetic_order": "none"}, "notes_on_the_results": {"notes": ["The free electrons' plasma energy is 2.60 eV (2.8 along a, 2.5 along b and 2.5 along c). The plasmon is given for light polarised along a, where the crystal conducts best. That polarisation's ε₁ first rises through zero at 0.63 eV, but with an ε₂ of 43 that is too damped to count as a plasmon. The lowest zero that is sharp, or has little loss, is the plasmon at 12.99 eV.", "For light polarised along a, the ε₂ of the transitions between bands is already over 1 at 0.3 eV, the lowest energy that is looked at, so no onset is given. A clear window, in which it stays under 1 just above the plasmon, is looked for only where the plasmon lies under 5 eV.", "At 633 nm, by axis, ε is −6.4 + 22i along a, 2.5 + 23i along b and −0.73 + 24i along c. Depending on the polarisation, it reflects 61% along a, 55% along b and 57% along c, a contrast of 7 points by the unrounded values.", "The absorption of a small sphere of it in water has no strong, clear peak between 0.5 and 5 eV, but rises to 81 μm² per μm³ by 5 eV. The sphere's plasmon needs ε₁ near −3.5 and a small ε₂.", "From 1.59 eV to 2.84 eV, ε₁ is negative for one polarisation and positive for another, and that is the widest of several such stretches. But to count as hyperbolic it has to be larger in size than ε₂ in both, and no such range is 0.05 eV wide. Within that stretch it comes nearest at 1.80 eV, where ε is −5.3 + 26i along a, 4.7 + 23i along b and −0.82 + 26i along c."]}, "run_times": {"this_property": ["r²SCAN single point with independent-particle optics (14 atoms, 288 k-points, 144-point k-mesh for the optics, 229 bands, k·p interpolation between the k-points): 35 s on 16 vCPUs (AMD EPYC)."]}}